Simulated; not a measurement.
{"formula": "SrMnNpO5", "space_group": "P-1", "property": "refractive index and optical absorption", "method": {"name": "r²SCAN+U by independent particles, moved to HSE06's gap, without excitons, local fields, phonons or spin–orbit coupling", "program": "dft", "known_error": "We have no test on magnets, and in our tests on 54 other crystals with direct gaps over 1.2 eV, it missed the refractive index measured below the gap by 3% on average."}, "notes": ["In a magnet one shift for all transitions is crude, and those within an ion's own shell, which colour many such crystals, are missing. With Np, spin–orbit coupling could lower the edge by anything from almost nothing to about 1.2 eV, and no value from this spectrum is corrected for that. If p, d or f levels of Np form a band edge, spin–orbit coupling mixes them, which can brighten a weak or forbidden transition, though not one that parity forbids, and can shrink the spread between polarisations. r²SCAN+U misplaces the f levels of Np, so the transitions from or to them are unreliable.", "Spin–orbit coupling, which is left out, splits a partly filled f shell, and may change the gap and this spectrum markedly.", "The onsets share the error of HSE06's gap. We have no test on such magnets, and in our tests on four magnetic dioxides of actinides HSE06 missed the measured gap by 0.3 eV on average.", "Coordinates of k are in the reciprocal axes of the conventional cell.", "The remaining notes are on the crystal's structure and ground state.", "A partly filled 5f shell has several states in r²SCAN, and a calculation can end in one that is up to 0.1 eV per atom above the lowest, with another gap and another ranking of the magnetic orders. An order of the 5f electrons can distort a crystal far more here than it really does: in our tests it strained a cubic one by 3.5%.", "The ground state's moments on neptunium are the spins alone, without the orbital moments that spin–orbit coupling brings. The real moments on neptunium, and their order, may be quite different, or they may vanish.", "r²SCAN puts the filled 5f levels of neptunium too high and the empty ones too low, so the real gap may be much wider than r²SCAN's, as it was by 1.5 to 2 eV in our tests of three dioxides.", "With spin–orbit coupling a gap in r²SCAN+U is usually too narrow, so it needn't be nearer the real one than the gap without.", "r²SCAN+U can choose the wrong magnetic order, or give one to a crystal that really has none."], "caution": "The crystal's structure or ground state is in some doubt; see the notes after the results.", "structure": {"cell": {"a": 5.705, "b": 6.222, "c": 7.901, "alpha": 106.35, "beta": 98.53, "gamma": 110.34}, "sites": [["Sr", "2i", 0.3493, 0.6788, 0.1925], ["Mn", "2i", 0.3344, 0.6951, 0.7417], ["Np", "1a", 0, 0, 0], ["Np", "1b", 0, 0, 0.5], ["O", "2i", 0.0718, 0.6944, 0.8906], ["O", "2i", 0.1346, 0.9748, 0.2513], ["O", "2i", 0.2715, 0.3454, 0.6192], ["O", "2i", 0.274, 0.8914, 0.5917], ["O", "2i", 0.3758, 0.2416, 0.0367]], "relaxed_in": "r²SCAN+U (U = 1.7 eV on Mn)", "starting_structure": "a calculated one from the Alexandria database"}, "values": {"refractive_index_at_long_wavelengths": 2.16, "electronic_permittivity": 4.65, "refractive_index_at_589_nm": 2.33, "refractive_index_at_589_nm_by_polarisation": {"at 22° from c": 2.18, "at 41° from a": 2.37, "at 10° from b": 2.43}, "birefringence_at_long_wavelengths": 0.179, "birefringence_at_589_nm": 0.247, "abbe_number": null, "onset_of_direct_absorption_at_1_per_μm_eV": 2.42, "onset_above_band_gap_eV": 0.23, "onset_of_direct_absorption_at_10_per_μm_eV": 2.85, "direct_absorption_at_589_nm_per_μm": 0, "efficiency_of_an_ideal_solar_cell_0.5_μm_thick_by_direct_absorption_percent": 12.8}, "ground_state": {"method": "r²SCAN+U", "program": "dft", "energy_above_hull_meV_per_atom": 57, "magnetic_order": "ferromagnetic"}, "notes_on_the_results": {"notes": ["Every transition is moved up by 1.00 eV, which makes the least direct gap 2.26 eV, as in HSE06. The band gap in HSE06 is 2.19 eV, and without phonons nothing is absorbed between the two.", "The transition across r²SCAN+U's least direct gap, at the zone-boundary point k = (0.5, −0.5, 0), is forbidden or nearly so: its Kane energy 2|p|²/m is under 0.01 eV. The first transition at that point whose mean Kane energy is 1 eV or more lies 2.59 eV higher.", "Some polarisation reaches 1 per μm at 2.40 eV, and at 2.49 eV all of them do, a spread of 0.09 eV. The first polarisation lies at 21° from b and the last at 41° from c, 90° apart.", "Up to 9 eV, the mean ε₂, smoothed by 0.1 eV, has peaks of 3.9 at 4.6 eV and 4.0 at 7.7 eV.", "The mean index rises by 0.2179 from 656 to 486 nm, for an Abbe number of 6.1, which doesn't count, since the crystal absorbs at or near those wavelengths.", "Sunlight (AM1.5G) offers 10.8 mA/cm² above the band gap of 2.19 eV, of which a film 500 nm thick on a mirror, with no reflection at its front, absorbs 7.4 by direct transitions. With only the radiative loss of a perfect absorber with that gap, a film's efficiency would be 12.8%.", "The remaining notes are on the crystal's structure and ground state.", "The crystal's relaxation began in space group C2/c with 16 atoms in the primitive cell, and didn't keep that symmetry.", "The gap depends on the magnetic order: on the k-points of the final runs in r²SCAN+U, an order with opposed spins at +7.2 meV per Mn or Np atom has a gap about 0.4 eV wider than the given order's."]}, "run_times": {"this_property": ["HSE06 single point with band energies, 2 runs (16 atoms, 36 k-points, bands at 6 k-points, spin-polarised): 4.2 to 7.0 min each on 16 vCPUs (AMD EPYC).", "PBEsol+U single point, 2 runs (16 atoms, 18 k-points, spin-polarised): 12 to 25 s each on 4 vCPUs (AMD EPYC).", "PBEsol+U search for the lowest filling of the orbitals (16 atoms, 18 k-points, spin-polarised, light settings): 6.9 min on 4 vCPUs (AMD EPYC).", "r²SCAN+U single point with independent-particle optics, 2 runs (16 atoms, 168 k-points, spin-polarised): 70 s (1 k-point for the optics, 66 empty bands) and 11 min (95 empty bands, k·p interpolation between the k-points) on 16 vCPUs (AMD EPYC).", "Together these used 6.8 vCPU-hours."]}}